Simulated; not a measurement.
{"material": "amorphous Ga₂O₃", "defect": "Gd in place of Ga", "method": "These results are calculated by density functional theory, in the hybrid HSE06 unless a key names another functional. The film is modelled by 6 periodic cells, with no surface, which were chosen from 8 for a low energy and a wide gap. First the learned potential PET-MAD-S 1.6 quenched them from the melt at about 50 K/ps, with springs to keep hot anions from pairing. r²SCAN then aged each by keeping whichever of over 100 local disturbances lowered it, and r²SCAN+rVV10 relaxed it to zero stress. Plain r²SCAN then relaxed its atoms once more. Each site is a random Ga atom of a cell. The film only relaxes about the defect, and isn't melted or annealed with it, so an impurity that was there during growth may be bonded otherwise. Our plane-wave PAW DFT code relaxed each charge at fixed volume and spin, first in r²SCAN (500 eV) from distorted starts and from the neighbouring charges' structures, and then in HSE06 (450 eV) from the best of those, at the k-point (¼, ¼, ¼), with Γ too for the band edges. Spin–orbit coupling and zero-point motion are left out. Charged cells have Kumagai and Oba's correction, and vertical levels that of Gake et al., both in our own code, with the film's dielectric constants from perturbation theory in r²SCAN, at Γ in one to three of its cells.", "known_error": "In our tests, mostly on vacancies, H and main-group guests in oxides and nitrides, a site's thermodynamic level in HSE06 moved by 0.05 eV in VASP at the same structures (root mean square), by 0.2 in a cell four times as large, and by 0.2 with 60% more starts, which moved a mean of six sites by 0.1. Most hardly moved, and a few by 1 eV or more. Those starts moved HSE06's vertical levels by 0.4 eV, and formation energies in both HSE06 and r²SCAN by 0.2, apart from two sites in Si₃N₄. Where we compared them, HSE06's gaps of such cells lay from about 1.5 eV under measured ones (SiO₂ and AlN) to about 1 over (Nb₂O₅), so whether a level near an edge is in a real film's gap isn't settled.", "check_against_measurements": "In HSE06, eleven vertical levels in amorphous oxides were 0.9 eV from measured absorption, photoemission and detrapping energies (root mean square), which misses our bar of 0.6, though an absorption also has the attraction that these leave out. The error in a change was 1.2 eV, against 2.1 for predicting none. HSE06's thermodynamic levels in two silicate glasses failed against redox potentials in melts: under 80% of pairs were in order, and changes were worse than predicting none. A melt compensates each charge and these cells don't, and the errors follow the defect's charge, by about 1 eV for each unit.", "warnings": ["Where a relaxed state has an unpaired hole on the film's anions, its spin was only tried parallel to the 4f shell's."], "definitions": "A level is the Fermi level at which two relaxed charges are equal in energy, whatever barrier lies between them. A vertical level keeps the atoms of its first charge, and has no attraction between electron and hole. Each method's edges are its own highest filled and lowest empty levels of the same cell with nothing added. They can be tail states, and they and the film's own traps can lie on the miscoordinated atoms that a fast quench leaves. U is the level at which a charge gains an electron less that at which it loses one. It is given only at sites where every carrier is on or beside the defect, and the spin on the Gd changes in both steps with no bond between anions made or broken, so its mean needn't be the difference of the mean levels. A carrier counts as spread if under about half of it lies in a sphere of 15 atoms' volume. So small a cell can't hold a shallow, hydrogen-like state. A state with no unpaired electron is spin-restricted. Each method has its own state of each charge, which is the lowest that it found, except that one with a spread carrier has to be 0.7 eV lower to count, and one with a carrier trapped elsewhere 0.5 eV. Charges that weren't tried can be lower, as the film itself can trap further carriers. A bond is any contact within 0.45 Å of the covalent radii's sum that no third atom bridges at over 80°. Formation energies have the Fermi level at the method's own valence edge, and exchange atoms with hcp Gd and α-Ga. They leave out what the glass itself gained, where undoing the defect shows a gain. If the Gd held all the change, its formal valence would be the charge plus 3. An atom's spin or share is that in its Voronoi cell.", "charges_tried": ["+1", "0", "−1"], "site": "6 of 6", "place_angstrom": [5.53, 7.92, 10.11], "bonds_of_the_Ga_that_was_there_in_r2scan": "O at 1.90, O at 1.90, O at 1.91, O at 1.93, O at 1.97 Å", "the_host_cells_atoms_by_number_of_bonds_in_r2scan": {"Ga": {"4": 22, "5": 18, "6": 2}, "O": {"2": 3, "3": 56, "4": 4}}, "structure_before_relaxing_made_from_the_r2scan_host": {"lattice_angstrom": [[10.767, -0.296, 0.068], [-0.297, 10.896, -0.041], [0.068, -0.041, 10.843]], "positions_angstrom": {"Ga1": [1.14, 9.29, 4.59], "Ga2": [8.13, 7.17, 9.25], "Ga3": [4.79, 4.86, 0.23], "Ga4": [2.76, 0.01, 2.78], "Ga5": [1.93, 0.48, 8.75], "Ga6": [10.46, 2.01, 8.88], "Ga7": [9.62, 10.47, 2.36], "Ga8": [2.63, 6.65, 9.75], "Ga9": [4.43, 1.13, 6.6], "Ga10": [5.37, 4.27, 3.19], "Ga11": [-0.05, 8.77, 7.74], "Ga12": [5.37, 4.88, 6.39], "Ga13": [1.69, 6.55, 6.71], "Ga14": [8.33, 4.07, 7.97], "Ga15": [5.57, 1.28, 2.25], "Ga16": [6.08, 7.31, 3.98], "Ga17": [6.95, 11.04, 4.67], "Ga18": [4.02, 10.32, 0.0], "Ga19": [9.45, 6.31, 5.85], "Ga20": [8.25, 4.19, 0.0], "Ga21": [6.28, 8.05, 6.69], "Ga22": [5.65, 3.15, 8.64], "Ga23": [2.65, 7.14, 3.75], "Ga24": [8.39, 2.48, 2.87], "Ga25": [3.41, 2.12, 11.18], "Ga26": [9.33, 2.96, 5.45], "Ga27": [10.01, 5.32, 2.82], "Ga28": [4.48, 9.49, 4.92], "Ga29": [7.33, 6.42, 1.52], "Ga30": [8.85, 9.33, 5.57], "Ga31": [0.51, 1.8, 3.92], "Ga32": [7.67, 0.89, 7.79], "Ga33": [1.18, 8.7, 1.13], "Ga34": [2.63, 3.78, 7.97], "Ga35": [0.85, 4.3, 10.81], "Ga36": [6.8, 9.46, 1.71], "Ga37": [7.45, 1.35, 10.71], "Ga38": [3.2, 9.1, 7.88], "Ga39": [9.34, 10.01, 10.29], "Ga40": [2.76, 3.79, 5.13], "Ga41": [2.18, 4.18, 2.38], "O42": [0.66, 10.89, 3.37], "O43": [6.39, 8.95, 4.95], "O44": [4.17, 9.08, 9.45], "O45": [4.62, 4.16, 4.86], "O46": [1.85, 3.05, 0.83], "O47": [8.11, 0.2, 9.44], "O48": [8.92, 5.49, 1.32], "O49": [6.5, -0.11, 2.95], "O50": [2.04, 2.83, 3.69], "O51": [9.03, 2.27, 7.66], "O52": [2.38, 5.37, 3.85], "O53": [0.07, 2.28, 5.57], "O54": [6.5, 7.65, 8.47], "O55": [3.31, 2.58, 6.48], "O56": [-0.04, 7.01, 7.15], "O57": [5.67, 0.92, 0.41], "O58": [4.03, 4.42, 1.88], "O59": [1.33, 8.23, 2.96], "O60": [5.92, 6.48, 5.75], "O61": [3.74, 1.43, 2.11], "O62": [6.7, 3.9, 7.17], "O63": [8.67, 10.06, 3.92], "O64": [8.17, 10.5, 0.97], "O65": [7.73, 10.59, 6.42], "O66": [5.39, 0.42, 5.21], "O67": [0.04, 0.58, 9.38], "O68": [8.01, 1.86, 4.66], "O69": [8.22, 2.55, 1.02], "O70": [10.43, 9.47, 0.98], "O71": [10.1, 3.4, 10.07], "O72": [6.35, 2.79, 2.83], "O73": [1.39, 9.46, 8.58], "O74": [2.65, 9.86, 1.26], "O75": [4.5, 3.23, 10.19], "O76": [6.45, 5.7, 3.11], "O77": [9.35, 8.56, 9.07], "O78": [8.32, 7.74, 6.36], "O79": [4.35, 6.46, 10.46], "O80": [1.32, 7.36, -0.02], "O81": [1.92, 4.76, 6.51], "O82": [9.19, 4.58, 6.39], "O83": [7.26, 7.95, 2.61], "O84": [0.71, 5.12, 1.68], "O85": [3.22, 0.03, 7.41], "O86": [4.56, 8.86, 6.66], "O87": [2.82, 10.2, 4.4], "O88": [4.4, 4.49, 7.96], "O89": [2.01, 4.9, 9.48], "O90": [1.53, 2.37, 8.52], "O91": [10.02, 1.42, 2.63], "O92": [5.3, 9.14, 0.75], "O93": [4.32, 7.93, 3.7], "O94": [5.84, 1.42, 7.87], "O95": [7.25, 7.6, 0.01], "O96": [9.37, 3.82, 3.69], "O97": [3.19, 0.66, 10.14], "O98": [7.31, 2.98, 9.57], "O99": [10.65, 9.31, 6.05], "O100": [2.78, 7.21, 8.01], "O101": [6.56, 5.01, 0.49], "O102": [8.53, 5.39, 9.23], "O103": [2.04, 7.79, 5.41], "O104": [9.96, 6.56, 4.15], "Gd105": [5.53, 7.92, 10.11]}}, "gap_in_hse06_ev": 3.7, "gap_in_r2scan_ev": 2.48, "levels": [{"charges": "+1/0", "above_valence_edge_in_hse06_ev": 0.58, "below_conduction_edge_in_hse06_ev": 3.12, "above_valence_edge_in_r2scan_ev": -0.16, "notes_on_hse06": ["Here the spin changes on the atoms beside the Gd, and hardly on the Gd itself."]}, {"charges": "0/−1", "above_valence_edge_in_hse06_ev": null, "below_conduction_edge_in_hse06_ev": null, "notes_on_hse06": ["Here there is no value, as a carrier is spread over the cell at charge −1."]}], "vertical_levels": [{"from_charge": "+1", "to_charge": "0", "above_valence_edge_in_hse06_ev": 2.88, "below_conduction_edge_in_hse06_ev": 0.82}], "states_in_hse06": [{"charge": "+1", "unpaired_electrons": 8, "carriers": "on or beside the defect", "lowest_of_the_charges_tried_at_fermi_levels": "below 0.58 eV", "formation_energy_in_r2scan_ev": -3.04, "correction_included_in_hse06_ev": 0.33, "bonds_of_the_added_Gd": "O at 2.21, O at 2.21, O at 2.22, O at 2.30, O at 2.36, O at 2.74, O at 2.81 Å", "atoms_with_most_spin": [{"atom": "Gd105", "spin": 6.99}, {"atom": "O92", "spin": 0.63, "from_the_added_atom_angstrom": 2.4, "bonds": "Ga at 1.94, Ga at 2.04, Gd at 2.36 Å"}, {"atom": "O57", "spin": 0.35, "from_the_added_atom_angstrom": 4.1, "bonds": "Ga at 1.87, Ga at 1.88, Ga at 2.21 Å"}], "other_minima": [{"uncorrected_energy_over_this_in_hse06_ev": -0.16, "unpaired_electrons": 8, "carriers": "some trapped elsewhere in the film"}, {"uncorrected_energy_over_this_in_hse06_ev": 0.68, "unpaired_electrons": 8}, {"uncorrected_energy_over_this_in_hse06_ev": 0.79, "unpaired_electrons": 8}], "unpaired_electrons_tried_in_either_method": [8], "starts": {"HSE06": 4, "r²SCAN": 10}, "largest_force_ev_per_angstrom": 0.036, "relaxed_positions_of_atoms_that_moved_over_0.15_angstrom": {"Ga2": [8.35, 7.13, 9.24], "Ga7": [9.79, 10.51, 2.21], "Ga11": [-0.16, 8.9, 7.44], "Ga16": [5.91, 7.24, 3.95], "Ga17": [6.71, 11.53, 4.81], "Ga18": [3.87, 10.34, 0.0], "Ga30": [8.51, 9.24, 5.18], "Ga36": [7.14, 9.63, 2.08], "Ga37": [7.64, 1.26, 10.72], "O48": [8.89, 5.34, 1.38], "O49": [6.74, 0.19, 3.06], "O54": [6.67, 7.49, 8.46], "O60": [5.7, 6.46, 5.76], "O62": [6.69, 4.08, 7.33], "O63": [8.66, 9.54, 3.36], "O64": [8.23, 10.61, 0.86], "O65": [7.7, 10.72, 6.17], "O66": [5.23, 0.45, 5.2], "O68": [7.96, 2.18, 4.75], "O70": [10.52, 9.53, 0.83], "O73": [1.34, 9.51, 8.25], "O74": [2.7, 9.7, 1.32], "O75": [4.59, 3.17, 10.31], "O76": [6.59, 5.67, 3.21], "O77": [9.36, 8.63, 8.85], "O78": [8.24, 7.71, 6.21], "O79": [4.03, 6.33, 10.7], "O80": [1.12, 7.43, -0.17], "O83": [6.53, 7.91, 2.23], "O85": [3.38, 0.08, 7.59], "O89": [1.87, 4.88, 9.4], "O91": [9.92, 1.36, 2.77], "O92": [5.49, 9.77, 0.9], "O94": [5.93, 1.53, 7.74], "O95": [7.85, 7.7, 0.1], "O96": [9.6, 3.76, 3.68], "O97": [3.04, 0.64, 10.22], "O99": [10.38, 9.32, 5.76], "O101": [6.49, 5.33, 0.31], "O102": [8.7, 5.33, 9.26], "Gd105": [5.68, 7.78, 10.42]}}, {"charge": "0", "unpaired_electrons": 7, "carriers": "on or beside the defect", "lowest_of_the_charges_tried_at_fermi_levels": "above 0.58 eV", "formation_energy_in_r2scan_ev": -3.2, "bonds_of_the_added_Gd": "O at 2.17, O at 2.20, O at 2.21, O at 2.22, O at 2.31, O at 2.67 Å", "atoms_with_most_spin": [{"atom": "Gd105", "spin": 6.98}], "unpaired_electrons_tried_in_either_method": [7], "starts": {"HSE06": 2, "r²SCAN": 10}, "largest_force_ev_per_angstrom": 0.007, "relaxed_positions_of_atoms_that_moved_over_0.15_angstrom": {"Ga2": [8.32, 7.14, 9.26], "Ga3": [4.67, 4.78, 0.34], "Ga8": [2.31, 6.56, 9.79], "Ga35": [0.78, 4.15, 10.81], "O48": [8.84, 5.36, 1.36], "O54": [6.74, 7.44, 8.32], "O58": [4.05, 4.2, 1.97], "O71": [10.03, 3.22, 10.13], "O76": [6.36, 5.73, 3.0], "O78": [8.38, 7.75, 6.18], "O79": [3.83, 6.26, 10.78], "O80": [0.99, 7.42, -0.1], "O89": [1.76, 4.84, 9.4], "O95": [7.61, 7.72, 0.06], "O101": [6.41, 5.34, 0.25], "O102": [8.67, 5.34, 9.28], "Gd105": [5.5, 7.59, 10.14]}}, {"charge": "−1", "unpaired_electrons": 8, "carriers": "some spread over the cell", "bonds_of_the_added_Gd": "O at 2.17, O at 2.20, O at 2.21, O at 2.22, O at 2.31, O at 2.66 Å", "atoms_with_most_spin": [{"atom": "Gd105", "spin": 6.98}], "unpaired_electrons_tried_in_either_method": [8], "starts": {"HSE06": 2, "r²SCAN": 10}, "largest_force_ev_per_angstrom": 0.011, "relaxed_positions_of_atoms_that_moved_over_0.15_angstrom": {"Ga2": [8.32, 7.14, 9.26], "Ga3": [4.66, 4.79, 0.34], "Ga8": [2.31, 6.57, 9.78], "Ga35": [0.78, 4.16, 10.81], "O54": [6.74, 7.44, 8.31], "O58": [4.05, 4.23, 1.97], "O71": [10.03, 3.22, 10.13], "O78": [8.38, 7.76, 6.18], "O79": [3.83, 6.28, 10.78], "O80": [0.98, 7.42, -0.11], "O89": [1.76, 4.84, 9.4], "O95": [7.61, 7.72, 0.05], "O101": [6.4, 5.34, 0.25], "O102": [8.67, 5.34, 9.28], "Gd105": [5.5, 7.59, 10.13]}}]}